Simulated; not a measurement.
{"material": "perovskite SrTiO₃ with 1 Ga for Ti and 1 Nb for Ti in 4 formula units, in the lowest arrangement found, stress-free", "wanted": "its permittivity, soft modes and gap, as a capacitor's dielectric", "series": ["perovskite SrTiO₃ with n times 1 Ga for Ti and 1 Nb for Ti, in the lowest arrangement found, stress-free: the share changes", "perovskite SrTiO₃ with 1 M for Ti and 1 Nb for Ti in 4 formula units, in the lowest arrangement found, stress-free: M changes", "perovskite SrTiO₃ with 1 Ga for Ti and 1 M for Ti in 4 formula units, in the lowest arrangement found, stress-free: M changes", "perovskite SrTiO₃ with 1 Ga for Ti in 4 formula units, made neutral, in the lowest arrangement found, stress-free: what makes it neutral changes"], "method": "Plane-wave PAW DFT in VASP 6.6.1 (a patched build, r10), at 0 K and without spin, in a neutral periodic cell, Sr₄Ti₂GaNbO₁₂. It has a cutoff of 600 eV, mostly the GW potentials, a correction for Pulay stress, and 16 k-points, moved a quarter of a step off Γ. The learned potential PET-MAD relaxed all 3 distinct arrangements of the added and missing atoms. It then searched for distortions from 40 shaken starts, and PBEsol relaxed its lowest 3 minima and went on from the lowest. As the cell repeats, its added Nb and Ga atoms form endless rows of sites under 4 Å apart. Each functional relaxed the atoms and the lattice itself, and went on downhill wherever a vibration at Γ was unstable, alone or with a strain, whose stiffness was taken from the learned potential. So only distortions with this cell's period were tried. Force constants are by central differences: along all 57 directions in PBEsol, and along the soft and polar ones (12 in r²SCAN+rVV10 and 17 in the LDA) in the others, with PBEsol's between the rest. Optical permittivities and Born charges are by perturbation theory, which VASP doesn't have for meta-GGAs. So each permittivity that is labelled r²SCAN+rVV10 has that functional's structure and forces, but PBEsol's optical part and Born charges on that structure. For fields of 1 MV/cm, the atoms are relaxed at fixed strain under the field's forces on their zero-field Born charges, with the symmetry that the field leaves. Gaps are on a finer mesh through Γ. A hybrid's is for the r²SCAN+rVV10 structure, as PBEsol's gap there plus the hybrid's change from it on a coarse mesh. The dielectric-dependent hybrid is PBE0 with its share of exact exchange set to 1 over PBEsol's mean optical permittivity there. In r²SCAN+rVV10 the force on an atom of Ga has a numerical ripple as it crosses the real-space grid. That was measured by sliding the whole crystal rigidly, at one k-point, and taken off the force constants, though some of it remains in the structure and in the values in a field. ", "definitions": "Permittivities are relative and at fixed strain, for one domain with classical ions at 0 K, and have no part from moving walls, hopping defects or carriers. a, b and c are the conventional axes of the ideal perovskite structure, as this cell deforms them. Where it shears them, values along a, b and c are along the three perpendicular directions that lie nearest to them. A mean is a third of the trace. A numerical range is for every force constant being 0.1 eV/Å² stiffer or softer, and a permittivity is given as over a value where a direction that carries a dipole is too flat to resolve. The permittivity between two fields is the change in electric displacement over the change in field, each applied to the relaxed cell. An axis's soft mode is the lowest transverse vibration that gives at least a tenth of the ions' permittivity along it, or else the one that gives most. Where several give about a tenth, a slight change in the forces can change which that is. A negative frequency is an imaginary one. A polar distortion is one that allows a polarisation which the ions on their ideal sites wouldn't, and may be only a dopant's off-centring. Shifts are from the nearest ideal sites, less the anions' mean shift. Their polarisation has no part from the electrons, and includes that of the atoms that move around a dopant or vacancy, which isn't ferroelectricity. Space groups hold within 0.012 Å, and coordinations are Hoppe's effective ones. A cell's framework is the bonds of the cations on Ti's sites, up to 1.3 times each one's mean length. The cell counts as its phase while it keeps most of the ideal framework's bonds, gains few others, and keeps roughly its shape, so it may be tilted, distorted, or rebuilt around a dopant.", "known_errors": ["Against measurements, where the first method is judged by marks that were set beforehand. In these checks alone, a cell with any polar distortion counts as having a 1/ε of 0, since none of the measured crystals is ferroelectric.", "1/ε of titanates and KTaO₃ at room temperature, in r²SCAN+rVV10, PBEsol and the LDA: 5 values are off by a mean 46%, 61% and 32%, or with signs −43%, −61% and −12% (mark 20%). That misses. Scored again afterwards, with each polar cell's own permittivity: 5 values are off by a mean 36%, 42% and 32%, or with signs −33%, −41% and −12%.", "1/ε of rutile, titanates and BaZrO₃ under 50 K, in r²SCAN+rVV10, PBEsol and the LDA: 6 values are off by a mean 32%, 49% and 31%, or with signs −27%, −49% and −2.7% (mark 20%). That misses.", "1/ε between undoped oxides or their axes, in r²SCAN+rVV10, PBEsol and the LDA: 20 changes are off by 23%, 24% and 26% of their mean size (mark 50%); the sign is right in 20, 20 and 20 of 20 (mark 80%). That passes. Scored again afterwards, with each polar cell's own permittivity: 20 changes are off by 24%, 26% and 26% of their mean size; the sign is right in 20, 19 and 20 of 20.", "1/ε with doping or alloying, in rutile, perovskites and MgO, where Al in rutile has only a sign, in r²SCAN+rVV10, PBEsol and the LDA: 7 changes are off by 132%, 122% and 136% of their mean size (mark 50%); the sign is right in 8, 5 and 7 of 10 (mark 80%). That misses. Scored again afterwards, with each polar cell's own permittivity: 7 changes are off by 62%, 72% and 63% of their mean size; the sign is right in 8, 6 and 7 of 10.", "Whether a crystal, alloy or strained film is ferroelectric when cold, in r²SCAN+rVV10, PBEsol and the LDA: it's right in 17, 15 and 17 of 19 (mark 80%). That passes.", "SrTiO₃'s permittivity between ±1 MV/cm at room temperature, from a fit that is probably extrapolated, and which of two directions in rutile a field lowers more, in r²SCAN+rVV10, PBEsol and the LDA: 1 value is off by 39%, 54% and 17%, or with signs 39%, 54% and 17% (mark 30%); the sign is right in 1, 1 and 1 of 1 (mark 100%). That misses.", "Undoped oxides' soft modes at room temperature, in r²SCAN+rVV10, PBEsol and the LDA: 11 values are off by a mean 17%, 27% and 15%, or with signs −14%, −27% and −9% (mark 15%). That misses.", "Undoped oxides' lattice constants at room temperature, in r²SCAN+rVV10, PBEsol and the LDA: 12 values are off by a mean 0.2%, 0.3% and 1.2%, or with signs −0.2%, −0.3% and −1.2% (mark 0.5%). That passes.", "Undoped oxides' optical permittivity, which for the first method is PBEsol's on its structure, in r²SCAN+rVV10, PBEsol and the LDA: 7 values are off by a mean 15%, 16% and 15%, or with signs 15%, 16% and 15% (mark 10%). That misses.", "Undoped oxides' gaps, mostly optical ones, in HSE06, the dielectric-dependent hybrid, r²SCAN+rVV10, PBEsol and the LDA: 18 values are off by a mean 8%, 6%, 29%, 42% and 40%, or with signs −2.6%, 3.0%, −29%, −42% and −40% (mark 10%); 11 changes are off by 38%, 20%, 38%, 48% and 43% of their mean size (mark 50%); the sign is right in 10, 11, 10, 9 and 10 of 11 (mark 80%). That passes.", "Undoped SrTiO₃ is slightly ferroelectric here in r²SCAN+rVV10 and PBEsol, but not in the LDA, so a change that undoes this can raise its permittivity. The real crystal isn't polar even when cold, because of its ions' quantum motion, which is left out here.", "A ferroelectric cell's permittivity is that of one frozen domain. So a dopant or strain that makes it more polar can lower it here, and yet raise it at room temperature, by bringing the Curie point nearer. No such permittivity has a check against measurements.", "A finer k-mesh moved a soft mode's force constant by up to 0.1 eV/Å² in rutile, anatase and SrTiO₃, which is about 3% of a permittivity of 100, and 30% of one of 1,000. Equivalent axes can differ by as much. Four cases were repeated whole on finer meshes, which moved their gaps by under 1%.", "In the first 63 repeats in Quantum ESPRESSO, with other potentials, PBEsol's 1/ε differed by a median 3%. Soft crystals differed more: KTaO₃'s permittivity was about 330 here and 2,500 there, and BaO's 109 and 75.", "A doped cell is one arrangement, and not an average over them. So the arrangement, and the cell's shape, can decide the sign of a change, and of a trend with the share.", "The learned potential slightly favours polar forms. Of the first 135 cells that were searched again from another seed, two ended lower, by 1 and 4 meV per formula unit. "], "doubts": ["Some of these results are doubtful; see the notes after them."], "static_permittivity_along_a_b_c": {"r²SCAN+rVV10": [242, 242, 120], "PBEsol": [354, 354, 98.5], "LDA": [125, 125, 335]}, "mean_static_permittivity": {"r²SCAN+rVV10": 201, "PBEsol": 269, "LDA": 195}, "optical_permittivity_along_a_b_c": {"PBEsol on the r²SCAN+rVV10 structure": [5.53, 5.53, 5.52], "PBEsol": [5.52, 5.52, 5.5], "LDA": [5.52, 5.52, 5.57]}, "along b (the most polarisable axis in PBEsol)": {"static_permittivity's_numerical_range": {"r²SCAN+rVV10": [212, 282], "PBEsol": [290, 482], "LDA": [117, 134]}, "permittivity_between_fields_of_±1_MV_per_cm": {"r²SCAN+rVV10": 117, "PBEsol": 127, "LDA": 95.8}, "polarisation_gained_in_each_field_uC_per_cm2": {"r²SCAN+rVV10": [10.25, 10.25], "PBEsol": [11.12, 11.12], "LDA": [8.4, 8.4]}, "energy_stored_in_each_field_J_per_cm3": {"r²SCAN+rVV10": [3.89, 3.89], "PBEsol": [4.02, 4.02], "LDA": [3.76, 3.76]}}, "soft_mode_along_a_b_c_per_cm": {"r²SCAN+rVV10": [65, 65, 101], "PBEsol": [47, 47, 109], "LDA": [95, 95, 59]}, "its_share_of_the_ions'_permittivity": {"r²SCAN+rVV10": [0.12, 0.12, 0.82], "PBEsol": [0.12, 0.12, 0.48], "LDA": [0.57, 0.57, 0.94]}, "the_cell's_lowest_and_highest_optical_vibration_per_cm": {"PBEsol": [47, 826]}, "gap_eV": {"r²SCAN+rVV10": 2.01, "PBEsol": 1.67, "LDA": 1.71, "HSE06": 3.09, "dielectric-dependent hybrid": 3.23}, "dielectric-dependent_hybrid's_share_of_exact_exchange": 0.181, "space_group": {"r²SCAN+rVV10": "P4, with a polar distortion", "PBEsol": "P4, with a polar distortion", "LDA": "P4/m"}, "a_b_c_A": {"r²SCAN+rVV10": [3.897, 3.897, 3.951], "PBEsol": [3.892, 3.892, 3.95], "LDA": [3.854, 3.854, 3.912]}, "angles_deg": {"r²SCAN+rVV10": [90.0, 90.0, 90.0], "PBEsol": [90.0, 90.0, 90.0], "LDA": [90.0, 90.0, 90.0]}, "volume_per_formula_unit_A3": {"r²SCAN+rVV10": 60.01, "PBEsol": 59.82, "LDA": 58.12}, "mean_polar_shift_of_Ti_along_a_b_c_A": {"r²SCAN+rVV10": [0.0, 0.0, 0.051], "PBEsol": [0.0, 0.0, 0.06], "LDA": [0.0, 0.0, 0.0]}, "polarisation_of_the_ions'_shifts_by_formal_charges_uC_per_cm2": {"r²SCAN+rVV10": 4.0, "PBEsol": 4.8, "LDA": 0.0}, "mean_angle_at_the_anions_that_join_octahedra_deg": {"r²SCAN+rVV10": 172.1, "PBEsol": 171.3, "LDA": 171.0}, "what_explains_them_in_r²SCAN+rVV10": {"by_element": {"Sr": {"mean_bond_A": 2.723, "shortest_bond_A": 2.63, "coordination": 10.9, "largest_shift_A": 0.15, "mean_PBEsol_born_charge_along_a_b_c_e": [2.53, 2.53, 2.64]}, "Nb": {"mean_bond_A": 1.978, "shortest_bond_A": 1.954, "coordination": 6.0, "largest_shift_A": 0.01, "mean_PBEsol_born_charge_along_a_b_c_e": [8.27, 8.27, 6.5]}, "Ga": {"mean_bond_A": 1.975, "shortest_bond_A": 1.966, "coordination": 6.0, "largest_shift_A": 0.0, "mean_PBEsol_born_charge_along_a_b_c_e": [4.24, 4.24, 4.28]}, "Ti": {"mean_bond_A": 1.954, "shortest_bond_A": 1.888, "coordination": 5.9, "largest_shift_A": 0.06, "mean_PBEsol_born_charge_along_a_b_c_e": [6.43, 6.43, 6.9]}, "O": {"largest_shift_A": 0.34, "mean_PBEsol_born_charge_along_a_b_c_e": [-2.96, -2.96, -2.93]}}, "framework's_bonds": {"ideal": 24, "lost": 0, "new": 0}, "valence_edge": {"over_the_mean_potential_at_the_oxygen_cores_eV": 122.4, "elements'_shares": {"O": 0.97}}, "conduction_edge": {"over_the_mean_potential_at_the_oxygen_cores_eV": 124.42, "elements'_shares": {"Ti": 0.57, "Nb": 0.39}}}, "changes": {"from": "perovskite SrTiO₃, stress-free", "1000 over the mean static permittivity": {"r²SCAN+rVV10": 3.5, "PBEsol": 0.6, "LDA": 3.6, "methods_agree_on_the_sign": "yes"}, "the permittivity between fields of ±1 MV/cm along the most polarisable axis": {"r²SCAN+rVV10": -122.0, "PBEsol": -140.0, "LDA": -99.2, "methods_agree_on_the_sign": "yes"}, "the gap, in eV": {"r²SCAN+rVV10": -0.37, "PBEsol": -0.45, "LDA": -0.27, "HSE06": -0.4, "dielectric-dependent hybrid": -0.19, "methods_agree_on_the_sign": "yes"}}, "r²SCAN+rVV10_structure": {"cell_A": [[3.897, 3.897, 0.0], [3.897, -3.897, 0.0], [0.0, 0.0, -7.902]], "fractional_positions": {"Sr": "0.0000 0.0000 0.4817; 0.0000 0.0000 0.0161; 0.5000 0.5000 0.4817; 0.5000 0.5000 0.0161", "Nb": "0.0000 0.5000 0.7504", "Ga": "0.0000 0.5000 0.2506", "Ti": "0.5000 0.0000 0.7453; 0.5000 0.0000 0.2441", "O": "0.0000 0.5000 0.5031; 0.0000 0.5000 0.9984; 0.2953 0.2926 0.7510; 0.5000 0.0000 0.5064; 0.2453 0.2411 0.2511; 0.5000 0.0000 0.9978; 0.2074 0.7953 0.7510; 0.2589 0.7453 0.2511; 0.7926 0.2047 0.7510; 0.7047 0.7074 0.7510; 0.7411 0.2547 0.2511; 0.7547 0.7589 0.2511"}}, "notes_on_the_results": {"doubts": ["In PBEsol a vibration that carries a dipole is so soft that the static permittivity along b (the most polarisable axis in PBEsol) is uncertain by more than 20%.", "The functionals differ more than twofold on the static permittivity along b (the most polarisable axis in PBEsol).", "The cell has a polar distortion in r²SCAN+rVV10 and PBEsol but not in the LDA, so their static permittivities lie on opposite sides of a polar instability.", "In r²SCAN+rVV10 and PBEsol the cell is polar, so its permittivity may be a frozen ferroelectric's, and far from that at room temperature."]}, "run_times": ["a search with the learned potential PET-MAD (20 atoms): 125 s on 16 vCPUs (AMD EPYC).", "PBEsol relaxation in VASP, 4 runs (20 atoms): 178 to 493 s each on 16 vCPUs (AMD EPYC, Intel Xeon).", "PBEsol forces on displaced atoms in VASP, 2 runs (20 atoms): 873 to 1,306 s each on 16 vCPUs (AMD EPYC).", "r²SCAN+rVV10 relaxation in VASP (20 atoms): 915 s on 16 vCPUs (Intel Xeon).", "PBEsol permittivity and Born charges by perturbation theory in VASP, 2 runs (20 atoms): 696 to 765 s each on 16 vCPUs (AMD EPYC).", "r²SCAN+rVV10 forces on displaced atoms in VASP, 2 runs (20 atoms): 718 to 1,038 s each on 16 vCPUs (AMD EPYC).", "r²SCAN+rVV10 forces on a crystal that slides across the grid in VASP (20 atoms): 328 s on 16 vCPUs (Intel Xeon).", "r²SCAN+rVV10 relaxation under constant forces in VASP, 2 runs (20 atoms): 873 to 2,097 s each on 16 vCPUs (AMD EPYC).", "r²SCAN+rVV10 levels on a fine mesh in VASP (20 atoms): 340 s on 16 vCPUs (Intel Xeon).", "PBEsol relaxation under constant forces in VASP (20 atoms): 357 s on 16 vCPUs (AMD EPYC).", "PBEsol levels on a fine mesh in VASP, 2 runs (20 atoms): 146 to 169 s each on 16 vCPUs (AMD EPYC, Intel Xeon).", "LDA relaxation in VASP (20 atoms): 431 s on 16 vCPUs (AMD EPYC).", "LDA forces on displaced atoms in VASP, 2 runs (20 atoms): 209 to 406 s each on 16 vCPUs (AMD EPYC, Intel Xeon).", "LDA permittivity and Born charges by perturbation theory in VASP (20 atoms): 522 s on 16 vCPUs (Intel Xeon).", "LDA relaxation under constant forces in VASP (20 atoms): 348 s on 16 vCPUs (AMD EPYC).", "LDA levels on a fine mesh in VASP (20 atoms): 194 s on 16 vCPUs (AMD EPYC).", "HSE06 single point in VASP (20 atoms): 643 s on 32 vCPUs (AMD EPYC).", "dielectric-dependent hybrid single point in VASP (20 atoms): 894 s on 32 vCPUs (AMD EPYC)."]}